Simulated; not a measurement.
{"material": "amorphous Ho₀.₉Hf₀.₁O₁.₅₅ on GaN", "family": "amorphous insulators on GaN and silicon carbide", "design": {"channel": "GaN", "host": "Ho", "guest": "Hf", "share": 0.1, "nitrogen": 0}, "what": "one periodic stack of amorphous Ho₀.₉Hf₀.₁O₁.₅₅ and GaN(0001), with two interfaces", "formula": "Ga120Hf4Ho36H18N120O71", "method": "Quenched from the melt with the learned potential PET-MAD, and partly relaxed in r²SCAN (our DFT code) with the channel's inner planes held. The barriers use this stack's line-up, HSE06 edges for the channel, and dielectric-dependent PBE0 edges for the vibrating glass. The channel is two mirrored halves, whose backs are capped with hydrogen and face each other across a gap.", "check_against_measurements": {"summary": "Barriers for holes were compared with 18 photoemission values from three groups, mostly of simple oxides on GaN. A change of insulator within one group's values was 0.63 eV off, against 1.03 eV for predicting no change, but among the metal oxides alone it was hardly better than predicting no change. Barriers for electrons failed the same check (1.6 eV off, no better than no change), and oxynitrides, the interface's own dipole and the other properties are unchecked.", "properties": {"barrier for holes": {"bar": "missed, with an error in a change of 0.63 eV, where 0.5 was allowed and predicting no change gives 1.03", "least_change_taken_as_resolved": "0.65 eV"}}, "failed": {"barrier for electrons": "an error in a change of 1.63 eV, against a bar of 0.50 and 1.60 for predicting no change"}}, "known_limit": "Against 12 measured cases on GaN and SiC, ten of this method's conduction edges were within about 0.8 eV, as often high as low. MgO's was about 3 eV too low, and that of an oxide of Al and Ti 1.5 eV too high. So a change in the barrier for electrons between insulators was no better than predicting none. Where our DFT code holds a lanthanide's 4f shell in the core, it uses pslibrary's PAW files with an added f projector. That projector was set by agreement with VASP, so a repeat in VASP isn't wholly independent.", "caveats": ["The learned potential treated Ho as Y. DFT has Ho with its 4f shell in the core, so the edges leave out any 4f levels.", "By our own rule, a cell is partly crystallised if its cations' strongest Bragg peak is over half a perfect crystal's. Glassy ones have 0.15 to 0.4 of it, and some lie between.", "The hybrid's gaps of these glasses can miss those of real films by about 2 eV either way. Silica's is 9.9 eV against a measured 8.9 (Afanas'ev and Stesmans, 2000), and MgO's barriers on GaN are 2.3 eV for holes and 0.1 for electrons, against a measured 1.2 and 2.8 (Supardan and colleagues, 2019)."], "quench_ps": 13.8, "partly_crystallised": false, "strongest_bragg_peak_of_the_cations": 0.477, "barriers_ev": {"electrons": 0.49, "holes": 1.92}, "r2scan_gap_at_one_k_point_ev": 2.328, "largest_force_left_ev_angstrom": 0.096, "structure_from_learned_potential": {"lattice_angstrom": [[9.567, 5.524, 0.0], [-9.567, 5.524, 0.0], [0.0, 0.0, 45.595]], "sites_fractional": [["Ga", 0.9959, 0.4945, 0.6146], ["Ga", 0.1662, 0.831, 0.6152], ["Ga", 0.0054, 0.0003, 0.6151], ["Ga", 0.1644, 0.3307, 0.6166], ["Ga", 0.3222, 0.6598, 0.6154], ["Ga", 0.3387, 0.1706, 0.6163], ["Ga", 0.5034, 0.5022, 0.6155], ["Ga", 0.6556, 0.8253, 0.6145], ["Ga", 0.4971, 0.9963, 0.6174], ["Ga", 0.6711, 0.34, 0.615], ["Ga", 0.8356, 0.6725, 0.6145], ["Ga", 0.8287, 0.152, 0.6155], ["N", 0.1604, 0.6626, 0.6004], ["N", 0.3341, 0.0008, 0.6022], ["N", 0.1706, 0.1683, 0.6016], ["N", 0.3326, 0.4978, 0.6022], ["N", 0.4913, 0.8294, 0.6013], ["N", 0.5021, 0.335, 0.6011], ["N", 0.6656, 0.6657, 0.6003], ["N", 0.8307, 0.9886, 0.6008], ["N", 0.6657, 0.1656, 0.6031], ["N", 0.8348, 0.504, 0.6007], ["N", 0.0031, 0.8343, 0.6005], ["N", 0.9956, 0.3256, 0.6016], ["Ga", 0.166, 0.6663, 0.5581], ["Ga", 0.3338, 0.0004, 0.5592], ["Ga", 0.1675, 0.1671, 0.5588], ["Ga", 0.3332, 0.4994, 0.5591], ["Ga", 0.4985, 0.8331, 0.5586], ["Ga", 0.5002, 0.3335, 0.5586], ["Ga", 0.6664, 0.6665, 0.5581], ["Ga", 0.8331, 0.9981, 0.5583], ["Ga", 0.6665, 0.1664, 0.5594], ["Ga", 0.8338, 0.5009, 0.5582], ["Ga", 0.0006, 0.8335, 0.5582], ["Ga", 0.9996, 0.332, 0.5588], ["N", 0.0, 0.5, 0.5444], ["N", 0.1667, 0.8333, 0.5444], ["N", 0.0, 0.0, 0.5444], ["N", 0.1667, 0.3333, 0.5444], ["N", 0.3333, 0.6667, 0.5444], ["N", 0.3333, 0.1667, 0.5444], ["N", 0.5, 0.5, 0.5444], ["N", 0.6667, 0.8333, 0.5444], ["N", 0.5, 0.0, 0.5444], ["N", 0.6667, 0.3333, 0.5444], ["N", 0.8333, 0.6667, 0.5444], ["N", 0.8333, 0.1667, 0.5444], ["Ga", 0.0, 0.5, 0.5014], ["Ga", 0.1667, 0.8333, 0.5014], ["Ga", 0.0, 0.0, 0.5014], ["Ga", 0.1667, 0.3333, 0.5014], ["Ga", 0.3333, 0.6667, 0.5014], ["Ga", 0.3333, 0.1667, 0.5014], ["Ga", 0.5, 0.5, 0.5014], ["Ga", 0.6667, 0.8333, 0.5014], ["Ga", 0.5, 0.0, 0.5014], ["Ga", 0.6667, 0.3333, 0.5014], ["Ga", 0.8333, 0.6667, 0.5014], ["Ga", 0.8333, 0.1667, 0.5014], ["N", 0.1667, 0.6667, 0.4874], ["N", 0.3333, 1.0, 0.4874], ["N", 0.1667, 0.1667, 0.4874], ["N", 0.3333, 0.5, 0.4874], ["N", 0.5, 0.8333, 0.4874], ["N", 0.5, 0.3333, 0.4874], ["N", 0.6667, 0.6667, 0.4874], ["N", 0.8333, 1.0, 0.4874], ["N", 0.6667, 0.1667, 0.4874], ["N", 0.8333, 0.5, 0.4874], ["N", 0.0, 0.8333, 0.4874], ["N", 1.0, 0.3333, 0.4874], ["Ga", 0.1667, 0.6667, 0.4445], ["Ga", 0.3333, 1.0, 0.4445], ["Ga", 0.1667, 0.1667, 0.4445], ["Ga", 0.3333, 0.5, 0.4445], ["Ga", 0.5, 0.8333, 0.4445], ["Ga", 0.5, 0.3333, 0.4445], ["Ga", 0.6667, 0.6667, 0.4445], ["Ga", 0.8333, 1.0, 0.4445], ["Ga", 0.6667, 0.1667, 0.4445], ["Ga", 0.8333, 0.5, 0.4445], ["Ga", 0.0, 0.8333, 0.4445], ["Ga", 1.0, 0.3333, 0.4445], ["N", 0.0, 0.5, 0.4304], ["N", 0.1667, 0.8333, 0.4304], ["N", 0.0, 0.0, 0.4304], ["N", 0.1667, 0.3333, 0.4304], ["N", 0.3333, 0.6667, 0.4304], ["N", 0.3333, 0.1667, 0.4304], ["N", 0.5, 0.5, 0.4304], ["N", 0.6667, 0.8333, 0.4304], ["N", 0.5, 0.0, 0.4304], ["N", 0.6667, 0.3333, 0.4304], ["N", 0.8333, 0.6667, 0.4304], ["N", 0.8333, 0.1667, 0.4304], ["Ga", 0.0, 0.5, 0.3875], ["Ga", 0.1667, 0.8333, 0.3875], ["Ga", 0.0, 0.0, 0.3875], ["Ga", 0.1667, 0.3333, 0.3875], ["Ga", 0.3333, 0.6667, 0.3875], ["Ga", 0.3333, 0.1667, 0.3875], ["Ga", 0.5, 0.5, 0.3875], ["Ga", 0.6667, 0.8333, 0.3875], ["Ga", 0.5, 0.0, 0.3875], ["Ga", 0.6667, 0.3333, 0.3875], ["Ga", 0.8333, 0.6667, 0.3875], ["Ga", 0.8333, 0.1667, 0.3875], ["N", 0.1667, 0.6667, 0.3735], ["N", 0.3333, 1.0, 0.3735], ["N", 0.1667, 0.1667, 0.3735], ["N", 0.3333, 0.5, 0.3735], ["N", 0.5, 0.8333, 0.3735], ["N", 0.5, 0.3333, 0.3735], ["N", 0.6667, 0.6667, 0.3735], ["N", 0.8333, 1.0, 0.3735], ["N", 0.6667, 0.1667, 0.3735], ["N", 0.8333, 0.5, 0.3735], ["N", 0.0, 0.8333, 0.3735], ["N", 1.0, 0.3333, 0.3735], ["H", 0.3333, 1.0, 0.3511], ["H", 0.1667, 0.1667, 0.3511], ["H", 0.3333, 0.5, 0.3511], ["H", 0.5, 0.8333, 0.3511], ["H", 0.6667, 0.6667, 0.3511], ["H", 0.6667, 0.1667, 0.3511], ["H", 0.8333, 0.5, 0.3511], ["H", 0.0, 0.8333, 0.3511], ["H", 1.0, 0.3333, 0.3511], ["Ga", 0.0015, 0.4966, 0.0018], ["Ga", 0.1644, 0.8286, 0.0008], ["Ga", 0.0029, 0.0023, 0.9992], ["Ga", 0.1692, 0.3349, 0.9985], ["Ga", 0.3399, 0.6705, 0.9981], ["Ga", 0.3361, 0.164, 0.9983], ["Ga", 0.4984, 0.4994, 0.0011], ["Ga", 0.6736, 0.8354, 0.0001], ["Ga", 0.5016, 0.9968, 0.002], ["Ga", 0.6657, 0.336, 0.0023], ["Ga", 0.8345, 0.6642, 0.9996], ["Ga", 0.8346, 0.1654, 0.9987], ["N", 0.171, 0.6654, 0.014], ["N", 0.3328, 0.9972, 0.014], ["N", 0.1712, 0.1686, 0.0127], ["N", 0.3316, 0.5012, 0.0137], ["N", 0.5052, 0.8324, 0.0145], ["N", 0.4958, 0.3307, 0.0147], ["N", 0.6691, 0.6659, 0.0139], ["N", 0.838, 0.0032, 0.0142], ["N", 0.6685, 0.1675, 0.0139], ["N", 0.8354, 0.5006, 0.0149], ["N", 0.9994, 0.833, 0.0137], ["N", 0.0014, 0.3288, 0.014], ["Ga", 0.1682, 0.6668, 0.0568], ["Ga", 0.3332, 0.0002, 0.0569], ["Ga", 0.1675, 0.1673, 0.056], ["Ga", 0.3326, 0.5003, 0.0565], ["Ga", 0.5005, 0.8324, 0.057], ["Ga", 0.4984, 0.3324, 0.0571], ["Ga", 0.6673, 0.6668, 0.0567], ["Ga", 0.8342, 0.0009, 0.0567], ["Ga", 0.6678, 0.1669, 0.0569], ["Ga", 0.8337, 0.5006, 0.0574], ["Ga", 0.9998, 0.8334, 0.0566], ["Ga", 0.0004, 0.3322, 0.0567], ["N", 0.0, 0.5, 0.071], ["N", 0.1667, 0.8333, 0.071], ["N", 0.0, 0.0, 0.071], ["N", 0.1667, 0.3333, 0.071], ["N", 0.3333, 0.6667, 0.071], ["N", 0.3333, 0.1667, 0.071], ["N", 0.5, 0.5, 0.071], ["N", 0.6667, 0.8333, 0.071], ["N", 0.5, 0.0, 0.071], ["N", 0.6667, 0.3333, 0.071], ["N", 0.8333, 0.6667, 0.071], ["N", 0.8333, 0.1667, 0.071], ["Ga", 0.0, 0.5, 0.1139], ["Ga", 0.1667, 0.8333, 0.1139], ["Ga", 0.0, 0.0, 0.1139], ["Ga", 0.1667, 0.3333, 0.1139], ["Ga", 0.3333, 0.6667, 0.1139], ["Ga", 0.3333, 0.1667, 0.1139], ["Ga", 0.5, 0.5, 0.1139], ["Ga", 0.6667, 0.8333, 0.1139], ["Ga", 0.5, 0.0, 0.1139], ["Ga", 0.6667, 0.3333, 0.1139], ["Ga", 0.8333, 0.6667, 0.1139], ["Ga", 0.8333, 0.1667, 0.1139], ["N", 0.1667, 0.6667, 0.128], ["N", 0.3333, 1.0, 0.128], ["N", 0.1667, 0.1667, 0.128], ["N", 0.3333, 0.5, 0.128], ["N", 0.5, 0.8333, 0.128], ["N", 0.5, 0.3333, 0.128], ["N", 0.6667, 0.6667, 0.128], ["N", 0.8333, 1.0, 0.128], ["N", 0.6667, 0.1667, 0.128], ["N", 0.8333, 0.5, 0.128], ["N", 0.0, 0.8333, 0.128], ["N", 1.0, 0.3333, 0.128], ["Ga", 0.1667, 0.6667, 0.1709], ["Ga", 0.3333, 1.0, 0.1709], ["Ga", 0.1667, 0.1667, 0.1709], ["Ga", 0.3333, 0.5, 0.1709], ["Ga", 0.5, 0.8333, 0.1709], ["Ga", 0.5, 0.3333, 0.1709], ["Ga", 0.6667, 0.6667, 0.1709], ["Ga", 0.8333, 1.0, 0.1709], ["Ga", 0.6667, 0.1667, 0.1709], ["Ga", 0.8333, 0.5, 0.1709], ["Ga", 0.0, 0.8333, 0.1709], ["Ga", 1.0, 0.3333, 0.1709], ["N", 0.0, 0.5, 0.1849], ["N", 0.1667, 0.8333, 0.1849], ["N", 0.0, 0.0, 0.1849], ["N", 0.1667, 0.3333, 0.1849], ["N", 0.3333, 0.6667, 0.1849], ["N", 0.3333, 0.1667, 0.1849], ["N", 0.5, 0.5, 0.1849], ["N", 0.6667, 0.8333, 0.1849], ["N", 0.5, 0.0, 0.1849], ["N", 0.6667, 0.3333, 0.1849], ["N", 0.8333, 0.6667, 0.1849], ["N", 0.8333, 0.1667, 0.1849], ["Ga", 0.0, 0.5, 0.2278], ["Ga", 0.1667, 0.8333, 0.2278], ["Ga", 0.0, 0.0, 0.2278], ["Ga", 0.1667, 0.3333, 0.2278], ["Ga", 0.3333, 0.6667, 0.2278], ["Ga", 0.3333, 0.1667, 0.2278], ["Ga", 0.5, 0.5, 0.2278], ["Ga", 0.6667, 0.8333, 0.2278], ["Ga", 0.5, 0.0, 0.2278], ["Ga", 0.6667, 0.3333, 0.2278], ["Ga", 0.8333, 0.6667, 0.2278], ["Ga", 0.8333, 0.1667, 0.2278], ["N", 0.1667, 0.6667, 0.2419], ["N", 0.3333, 1.0, 0.2419], ["N", 0.1667, 0.1667, 0.2419], ["N", 0.3333, 0.5, 0.2419], ["N", 0.5, 0.8333, 0.2419], ["N", 0.5, 0.3333, 0.2419], ["N", 0.6667, 0.6667, 0.2419], ["N", 0.8333, 1.0, 0.2419], ["N", 0.6667, 0.1667, 0.2419], ["N", 0.8333, 0.5, 0.2419], ["N", 0.0, 0.8333, 0.2419], ["N", 1.0, 0.3333, 0.2419], ["H", 0.3333, 1.0, 0.2643], ["H", 0.1667, 0.1667, 0.2643], ["H", 0.3333, 0.5, 0.2643], ["H", 0.5, 0.8333, 0.2643], ["H", 0.6667, 0.6667, 0.2643], ["H", 0.6667, 0.1667, 0.2643], ["H", 0.8333, 0.5, 0.2643], ["H", 0.0, 0.8333, 0.2643], ["H", 1.0, 0.3333, 0.2643], ["O", 0.0603, 0.2243, 0.9005], ["O", 0.1925, 0.8144, 0.8968], ["O", 0.6716, 0.5262, 0.8457], ["Hf", 0.5861, 0.5583, 0.8083], ["Ho", 0.0521, 0.6048, 0.8054], ["Ho", 0.0855, 0.6521, 0.6836], ["O", 0.2165, 0.1911, 0.7143], ["O", 0.3596, 0.0594, 0.7805], ["Ho", 0.9246, 0.0682, 0.8701], ["Ho", 0.2359, 0.5627, 0.7451], ["Ho", 0.3419, 0.3777, 0.6832], ["O", 0.052, 0.616, 0.8551], ["O", 0.2587, 0.7287, 0.7802], ["O", 0.846, 0.0099, 0.7175], ["O", 0.5226, 0.5098, 0.6562], ["O", 0.6807, 0.3728, 0.6554], ["O", 0.2608, 0.2097, 0.8378], ["O", 0.2825, 0.6485, 0.6552], ["O", 0.6377, 0.6779, 0.9145], ["Ho", 0.4116, 0.2401, 0.7455], ["Ho", 0.5951, 0.0387, 0.8616], ["O", 0.5776, 0.2328, 0.8532], ["O", 0.8603, 0.5529, 0.7069], ["Hf", 0.0128, 0.8021, 0.8707], ["Ho", 0.5861, 0.2227, 0.8015], ["Ho", 0.1938, 0.0124, 0.6816], ["O", 0.4907, 0.9892, 0.6587], ["O", 0.488, 0.4993, 0.9613], ["O", 0.2715, 0.7312, 0.7151], ["O", 0.43, 0.5113, 0.8412], ["O", 0.1016, 0.432, 0.8016], ["Ho", 0.6117, 0.7143, 0.869], ["Ho", 0.4474, 0.3339, 0.862], ["Ho", 0.3222, 0.9615, 0.9351], ["Ho", 0.6998, 0.0703, 0.7396], ["O", 0.1585, 0.3274, 0.6572], ["O", 0.5417, 0.8512, 0.7508], ["O", 0.6353, 0.7694, 0.8198], ["Ho", 0.5555, 0.1867, 0.6817], ["Ho", 0.8628, 0.8581, 0.8095], ["Hf", 0.2468, 0.6905, 0.8764], ["O", 0.7069, 0.8589, 0.9603], ["O", 0.3948, 0.8208, 0.8457], ["O", 0.979, 0.4729, 0.6547], ["O", 0.3909, 0.5596, 0.715], ["O", 0.8372, 0.6577, 0.958], ["O", 0.7025, 0.9385, 0.8875], ["Ho", 0.3465, 0.5194, 0.9297], ["Ho", 0.2725, 0.8845, 0.7451], ["O", 0.5367, 0.3799, 0.7087], ["O", 0.1714, 0.3376, 0.9563], ["Ho", 0.8071, 0.4136, 0.8615], ["O", 0.4244, 0.5734, 0.7813], ["O", 0.6439, 0.3426, 0.9624], ["O", 0.7526, 0.2241, 0.7045], ["O", 0.6312, 0.0481, 0.8092], ["Ho", 0.852, 0.3994, 0.7391], ["Ho", 0.1742, 0.1636, 0.9302], ["O", 0.8522, 0.8348, 0.8588], ["Ho", 0.5563, 0.8523, 0.9304], ["O", 0.7285, 0.707, 0.7091], ["O", 0.825, 0.3918, 0.8127], ["O", 0.2201, 0.2281, 0.7744], ["Ho", 0.6605, 0.1924, 0.9378], ["Ho", 0.2635, 0.3805, 0.8087], ["Ho", 0.9912, 0.3341, 0.9288], ["O", 0.0247, 0.0018, 0.6557], ["O", 0.9681, 0.6028, 0.7631], ["O", 0.1537, 0.8084, 0.9602], ["Ho", 0.8206, 0.9039, 0.6752], ["Ho", 0.0359, 0.1229, 0.7447], ["O", 0.3277, 0.1354, 0.9571], ["O", 0.1638, 0.8315, 0.6556], ["O", 0.5031, 0.9901, 0.9613], ["O", 0.0959, 0.8445, 0.7161], ["Ho", 0.6343, 0.4919, 0.9328], ["O", 0.1466, 0.5408, 0.9084], ["O", 0.828, 0.1074, 0.6545], ["O", 0.0055, 0.9355, 0.7695], ["O", 0.8098, 0.3662, 0.9091], ["O", 0.0127, 0.0091, 0.9587], ["O", 0.4109, 0.3607, 0.9072], ["O", 0.8927, 0.2014, 0.762], ["O", 0.6409, 0.2408, 0.7563], ["Ho", 0.474, 0.8157, 0.8005], ["O", 0.4175, 0.6926, 0.895], ["O", 0.0532, 0.433, 0.7187], ["O", 0.0536, 0.9652, 0.8985], ["O", 0.9655, 0.08, 0.8209], ["Ho", 0.0178, 0.6348, 0.9325], ["O", 0.62, 0.8073, 0.6549], ["Ho", 0.9593, 0.2948, 0.6777], ["Ho", 0.1862, 0.0511, 0.8044], ["Ho", 0.9026, 0.7312, 0.7399], ["O", 0.3926, 0.0644, 0.7163], ["O", 0.9968, 0.4815, 0.9622], ["Ho", 0.8557, 0.8347, 0.9324], ["O", 0.8248, 0.174, 0.9576], ["O", 0.8285, 0.6959, 0.6546], ["O", 0.0516, 0.8346, 0.8254], ["O", 0.3616, 0.189, 0.6574], ["O", 0.5, 0.3659, 0.7925], ["O", 0.8292, 0.2053, 0.8573], ["O", 0.5104, 0.0252, 0.906], ["Hf", 0.6967, 0.5361, 0.68], ["Ho", 0.8895, 0.2293, 0.8095], ["O", 0.7301, 0.6738, 0.7763], ["Ho", 0.5729, 0.6741, 0.7421], ["Ho", 0.4429, 0.788, 0.6801], ["O", 0.3746, 0.6902, 0.9577], ["O", 0.8829, 0.6575, 0.8985]]}, "structure_after_r2scan": {"lattice_angstrom": [[9.567, 5.524, 0.0], [-9.567, 5.524, 0.0], [0.0, 0.0, 45.595]], "sites_fractional": [["Ga", 0.9965, 0.4974, 0.615], ["Ga", 0.1667, 0.8334, 0.6159], ["Ga", 0.006, 0.0022, 0.6157], ["Ga", 0.1651, 0.333, 0.6172], ["Ga", 0.3237, 0.6626, 0.6156], ["Ga", 0.3387, 0.1728, 0.6167], ["Ga", 0.5032, 0.5037, 0.6159], ["Ga", 0.656, 0.8279, 0.615], ["Ga", 0.4981, 0.0009, 0.6169], ["Ga", 0.6715, 0.3425, 0.6152], ["Ga", 0.8353, 0.6746, 0.6147], ["Ga", 0.8301, 0.1551, 0.6159], ["N", 0.1611, 0.6651, 0.6008], ["N", 0.3337, 0.003, 0.6023], ["N", 0.1706, 0.1703, 0.6021], ["N", 0.3329, 0.4998, 0.6025], ["N", 0.4925, 0.8327, 0.6016], ["N", 0.5023, 0.3368, 0.6014], ["N", 0.665, 0.6677, 0.6007], ["N", 0.8314, 0.9907, 0.6014], ["N", 0.6673, 0.1688, 0.6031], ["N", 0.8353, 0.5064, 0.601], ["N", 0.0036, 0.8364, 0.6009], ["N", 0.9967, 0.3286, 0.602], ["Ga", 0.1658, 0.6667, 0.5584], ["Ga", 0.3334, 0.0006, 0.5592], ["Ga", 0.1675, 0.1675, 0.559], ["Ga", 0.3333, 0.4998, 0.5591], ["Ga", 0.4988, 0.8334, 0.5587], ["Ga", 0.5, 0.3337, 0.5587], ["Ga", 0.6664, 0.6667, 0.5583], ["Ga", 0.8333, 0.9983, 0.5586], ["Ga", 0.6667, 0.1669, 0.5593], ["Ga", 0.8339, 0.5012, 0.5584], ["Ga", 0.0007, 0.8338, 0.5585], ["Ga", 0.9999, 0.3325, 0.559], ["N", 0.0, 0.5, 0.5444], ["N", 0.1667, 0.8333, 0.5444], ["N", 0.0, 0.0, 0.5444], ["N", 0.1667, 0.3333, 0.5444], ["N", 0.3333, 0.6667, 0.5444], ["N", 0.3333, 0.1667, 0.5444], ["N", 0.5, 0.5, 0.5444], ["N", 0.6667, 0.8333, 0.5444], ["N", 0.5, 0.0, 0.5444], ["N", 0.6667, 0.3333, 0.5444], ["N", 0.8333, 0.6667, 0.5444], ["N", 0.8333, 0.1667, 0.5444], ["Ga", 0.0, 0.5, 0.5014], ["Ga", 0.1667, 0.8333, 0.5014], ["Ga", 0.0, 0.0, 0.5014], ["Ga", 0.1667, 0.3333, 0.5014], ["Ga", 0.3333, 0.6667, 0.5014], ["Ga", 0.3333, 0.1667, 0.5014], ["Ga", 0.5, 0.5, 0.5014], ["Ga", 0.6667, 0.8333, 0.5014], ["Ga", 0.5, 0.0, 0.5014], ["Ga", 0.6667, 0.3333, 0.5014], ["Ga", 0.8333, 0.6667, 0.5014], ["Ga", 0.8333, 0.1667, 0.5014], ["N", 0.1667, 0.6667, 0.4874], ["N", 0.3333, 1.0, 0.4874], ["N", 0.1667, 0.1667, 0.4874], ["N", 0.3333, 0.5, 0.4874], ["N", 0.5, 0.8333, 0.4874], ["N", 0.5, 0.3333, 0.4874], ["N", 0.6667, 0.6667, 0.4874], ["N", 0.8333, 1.0, 0.4874], ["N", 0.6667, 0.1667, 0.4874], ["N", 0.8333, 0.5, 0.4874], ["N", 0.0, 0.8333, 0.4874], ["N", 1.0, 0.3333, 0.4874], ["Ga", 0.1667, 0.6667, 0.4445], ["Ga", 0.3333, 1.0, 0.4445], ["Ga", 0.1667, 0.1667, 0.4445], ["Ga", 0.3333, 0.5, 0.4445], ["Ga", 0.5, 0.8333, 0.4445], ["Ga", 0.5, 0.3333, 0.4445], ["Ga", 0.6667, 0.6667, 0.4445], ["Ga", 0.8333, 1.0, 0.4445], ["Ga", 0.6667, 0.1667, 0.4445], ["Ga", 0.8333, 0.5, 0.4445], ["Ga", 0.0, 0.8333, 0.4445], ["Ga", 1.0, 0.3333, 0.4445], ["N", 0.0, 0.5, 0.4304], ["N", 0.1667, 0.8333, 0.4304], ["N", 0.0, 0.0, 0.4304], ["N", 0.1667, 0.3333, 0.4304], ["N", 0.3333, 0.6667, 0.4304], ["N", 0.3333, 0.1667, 0.4304], ["N", 0.5, 0.5, 0.4304], ["N", 0.6667, 0.8333, 0.4304], ["N", 0.5, 0.0, 0.4304], ["N", 0.6667, 0.3333, 0.4304], ["N", 0.8333, 0.6667, 0.4304], ["N", 0.8333, 0.1667, 0.4304], ["Ga", 0.0, 0.5, 0.3875], ["Ga", 0.1667, 0.8333, 0.3875], ["Ga", 0.0, 0.0, 0.3875], ["Ga", 0.1667, 0.3333, 0.3875], ["Ga", 0.3333, 0.6667, 0.3875], ["Ga", 0.3333, 0.1667, 0.3875], ["Ga", 0.5, 0.5, 0.3875], ["Ga", 0.6667, 0.8333, 0.3875], ["Ga", 0.5, 0.0, 0.3875], ["Ga", 0.6667, 0.3333, 0.3875], ["Ga", 0.8333, 0.6667, 0.3875], ["Ga", 0.8333, 0.1667, 0.3875], ["N", 0.1667, 0.6667, 0.3735], ["N", 0.3333, 1.0, 0.3735], ["N", 0.1667, 0.1667, 0.3735], ["N", 0.3333, 0.5, 0.3735], ["N", 0.5, 0.8333, 0.3735], ["N", 0.5, 0.3333, 0.3735], ["N", 0.6667, 0.6667, 0.3735], ["N", 0.8333, 1.0, 0.3735], ["N", 0.6667, 0.1667, 0.3735], ["N", 0.8333, 0.5, 0.3735], ["N", 0.0, 0.8333, 0.3735], ["N", 1.0, 0.3333, 0.3735], ["H", 0.3333, 1.0, 0.3511], ["H", 0.1667, 0.1667, 0.3511], ["H", 0.3333, 0.5, 0.3511], ["H", 0.5, 0.8333, 0.3511], ["H", 0.6667, 0.6667, 0.3511], ["H", 0.6667, 0.1667, 0.3511], ["H", 0.8333, 0.5, 0.3511], ["H", 0.0, 0.8333, 0.3511], ["H", 1.0, 0.3333, 0.3511], ["Ga", 0.0014, 0.4973, 0.0014], ["Ga", 0.1644, 0.8288, 0.0005], ["Ga", 0.0015, 0.0019, 0.9997], ["Ga", 0.1687, 0.3352, 0.9983], ["Ga", 0.3399, 0.6708, 0.9977], ["Ga", 0.3352, 0.1645, 0.9979], ["Ga", 0.4984, 0.5001, 0.0007], ["Ga", 0.6729, 0.8361, 0.9998], ["Ga", 0.5012, 0.9971, 0.0015], ["Ga", 0.6651, 0.3364, 0.0015], ["Ga", 0.8345, 0.6649, 0.9993], ["Ga", 0.8341, 0.1663, 0.9984], ["N", 0.1711, 0.6658, 0.0138], ["N", 0.3327, 0.9979, 0.0136], ["N", 0.1707, 0.169, 0.0126], ["N", 0.3317, 0.5015, 0.0134], ["N", 0.5047, 0.8328, 0.0142], ["N", 0.4958, 0.3313, 0.0143], ["N", 0.6691, 0.6667, 0.0136], ["N", 0.8368, 0.0036, 0.0141], ["N", 0.668, 0.1681, 0.0135], ["N", 0.8349, 0.5008, 0.0144], ["N", 0.9994, 0.8331, 0.0136], ["N", 0.0013, 0.3295, 0.0137], ["Ga", 0.1682, 0.6667, 0.0566], ["Ga", 0.3331, 0.0002, 0.0567], ["Ga", 0.1677, 0.1676, 0.056], ["Ga", 0.3324, 0.5003, 0.0564], ["Ga", 0.5004, 0.8325, 0.0568], ["Ga", 0.4986, 0.3326, 0.0569], ["Ga", 0.6673, 0.6669, 0.0566], ["Ga", 0.8338, 0.0009, 0.0567], ["Ga", 0.6675, 0.167, 0.0567], ["Ga", 0.8336, 0.5007, 0.0571], ["Ga", 0.9996, 0.8332, 0.0566], ["Ga", 0.0003, 0.3321, 0.0566], ["N", 0.0, 0.5, 0.071], ["N", 0.1667, 0.8333, 0.071], ["N", 0.0, 0.0, 0.071], ["N", 0.1667, 0.3333, 0.071], ["N", 0.3333, 0.6667, 0.071], ["N", 0.3333, 0.1667, 0.071], ["N", 0.5, 0.5, 0.071], ["N", 0.6667, 0.8333, 0.071], ["N", 0.5, 0.0, 0.071], ["N", 0.6667, 0.3333, 0.071], ["N", 0.8333, 0.6667, 0.071], ["N", 0.8333, 0.1667, 0.071], ["Ga", 0.0, 0.5, 0.1139], ["Ga", 0.1667, 0.8333, 0.1139], ["Ga", 0.0, 0.0, 0.1139], ["Ga", 0.1667, 0.3333, 0.1139], ["Ga", 0.3333, 0.6667, 0.1139], ["Ga", 0.3333, 0.1667, 0.1139], ["Ga", 0.5, 0.5, 0.1139], ["Ga", 0.6667, 0.8333, 0.1139], ["Ga", 0.5, 0.0, 0.1139], ["Ga", 0.6667, 0.3333, 0.1139], ["Ga", 0.8333, 0.6667, 0.1139], ["Ga", 0.8333, 0.1667, 0.1139], ["N", 0.1667, 0.6667, 0.128], ["N", 0.3333, 1.0, 0.128], ["N", 0.1667, 0.1667, 0.128], ["N", 0.3333, 0.5, 0.128], ["N", 0.5, 0.8333, 0.128], ["N", 0.5, 0.3333, 0.128], ["N", 0.6667, 0.6667, 0.128], ["N", 0.8333, 1.0, 0.128], ["N", 0.6667, 0.1667, 0.128], ["N", 0.8333, 0.5, 0.128], ["N", 0.0, 0.8333, 0.128], ["N", 1.0, 0.3333, 0.128], ["Ga", 0.1667, 0.6667, 0.1709], ["Ga", 0.3333, 1.0, 0.1709], ["Ga", 0.1667, 0.1667, 0.1709], ["Ga", 0.3333, 0.5, 0.1709], ["Ga", 0.5, 0.8333, 0.1709], ["Ga", 0.5, 0.3333, 0.1709], ["Ga", 0.6667, 0.6667, 0.1709], ["Ga", 0.8333, 1.0, 0.1709], ["Ga", 0.6667, 0.1667, 0.1709], ["Ga", 0.8333, 0.5, 0.1709], ["Ga", 0.0, 0.8333, 0.1709], ["Ga", 1.0, 0.3333, 0.1709], ["N", 0.0, 0.5, 0.1849], ["N", 0.1667, 0.8333, 0.1849], ["N", 0.0, 0.0, 0.1849], ["N", 0.1667, 0.3333, 0.1849], ["N", 0.3333, 0.6667, 0.1849], ["N", 0.3333, 0.1667, 0.1849], ["N", 0.5, 0.5, 0.1849], ["N", 0.6667, 0.8333, 0.1849], ["N", 0.5, 0.0, 0.1849], ["N", 0.6667, 0.3333, 0.1849], ["N", 0.8333, 0.6667, 0.1849], ["N", 0.8333, 0.1667, 0.1849], ["Ga", 0.0, 0.5, 0.2278], ["Ga", 0.1667, 0.8333, 0.2278], ["Ga", 0.0, 0.0, 0.2278], ["Ga", 0.1667, 0.3333, 0.2278], ["Ga", 0.3333, 0.6667, 0.2278], ["Ga", 0.3333, 0.1667, 0.2278], ["Ga", 0.5, 0.5, 0.2278], ["Ga", 0.6667, 0.8333, 0.2278], ["Ga", 0.5, 0.0, 0.2278], ["Ga", 0.6667, 0.3333, 0.2278], ["Ga", 0.8333, 0.6667, 0.2278], ["Ga", 0.8333, 0.1667, 0.2278], ["N", 0.1667, 0.6667, 0.2419], ["N", 0.3333, 1.0, 0.2419], ["N", 0.1667, 0.1667, 0.2419], ["N", 0.3333, 0.5, 0.2419], ["N", 0.5, 0.8333, 0.2419], ["N", 0.5, 0.3333, 0.2419], ["N", 0.6667, 0.6667, 0.2419], ["N", 0.8333, 1.0, 0.2419], ["N", 0.6667, 0.1667, 0.2419], ["N", 0.8333, 0.5, 0.2419], ["N", 0.0, 0.8333, 0.2419], ["N", 1.0, 0.3333, 0.2419], ["H", 0.3333, 1.0, 0.2643], ["H", 0.1667, 0.1667, 0.2643], ["H", 0.3333, 0.5, 0.2643], ["H", 0.5, 0.8333, 0.2643], ["H", 0.6667, 0.6667, 0.2643], ["H", 0.6667, 0.1667, 0.2643], ["H", 0.8333, 0.5, 0.2643], ["H", 0.0, 0.8333, 0.2643], ["H", 1.0, 0.3333, 0.2643], ["O", 0.0553, 0.2214, 0.9009], ["O", 0.1918, 0.8158, 0.8969], ["O", 0.6741, 0.5289, 0.8442], ["Hf", 0.5886, 0.565, 0.8076], ["Ho", 0.0558, 0.6032, 0.8053], ["Ho", 0.0895, 0.6575, 0.6848], ["O", 0.2196, 0.1932, 0.7149], ["O", 0.3606, 0.0669, 0.7802], ["Ho", 0.9173, 0.0683, 0.8704], ["Ho", 0.2414, 0.5694, 0.7449], ["Ho", 0.3435, 0.3799, 0.6841], ["O", 0.0542, 0.6177, 0.8544], ["O", 0.2615, 0.7312, 0.7801], ["O", 0.8494, 0.0188, 0.7172], ["O", 0.5217, 0.5115, 0.6567], ["O", 0.683, 0.378, 0.6556], ["O", 0.2705, 0.2191, 0.8366], ["O", 0.291, 0.659, 0.6555], ["O", 0.6399, 0.6813, 0.9139], ["Ho", 0.4107, 0.2432, 0.7458], ["Ho", 0.5953, 0.044, 0.8614], ["O", 0.5821, 0.2403, 0.8531], ["O", 0.8642, 0.5598, 0.7073], ["Hf", 0.0094, 0.8024, 0.8711], ["Ho", 0.5909, 0.2321, 0.8015], ["Ho", 0.1955, 0.016, 0.6824], ["O", 0.494, 0.9999, 0.6583], ["O", 0.4894, 0.5005, 0.9608], ["O", 0.2777, 0.737, 0.7152], ["O", 0.4338, 0.5164, 0.8407], ["O", 0.1017, 0.4314, 0.8025], ["Ho", 0.6077, 0.7181, 0.8687], ["Ho", 0.4546, 0.3432, 0.8612], ["Ho", 0.3227, 0.9644, 0.9349], ["Ho", 0.7049, 0.0798, 0.7398], ["O", 0.1619, 0.3327, 0.658], ["O", 0.5474, 0.86, 0.7507], ["O", 0.6377, 0.7758, 0.8198], ["Ho", 0.5577, 0.1948, 0.6825], ["Ho", 0.8654, 0.8623, 0.8105], ["Hf", 0.2453, 0.6921, 0.8764], ["O", 0.703, 0.858, 0.9599], ["O", 0.3988, 0.8219, 0.8461], ["O", 0.9859, 0.4805, 0.6554], ["O", 0.392, 0.5542, 0.717], ["O", 0.8376, 0.659, 0.9574], ["O", 0.6965, 0.939, 0.8869], ["Ho", 0.3463, 0.5164, 0.9295], ["Ho", 0.2785, 0.8904, 0.7454], ["O", 0.5381, 0.379, 0.7084], ["O", 0.1708, 0.3375, 0.956], ["Ho", 0.8083, 0.416, 0.8616], ["O", 0.4269, 0.5819, 0.7816], ["O", 0.6435, 0.3421, 0.9615], ["O", 0.7567, 0.232, 0.7044], ["O", 0.628, 0.0531, 0.8095], ["Ho", 0.8559, 0.4061, 0.739], ["Ho", 0.1612, 0.1554, 0.9313], ["O", 0.8496, 0.8361, 0.8595], ["Ho", 0.5521, 0.8504, 0.93], ["O", 0.7317, 0.7129, 0.7097], ["O", 0.8286, 0.3936, 0.8131], ["O", 0.2203, 0.2325, 0.7745], ["Ho", 0.6609, 0.1919, 0.9373], ["Ho", 0.2688, 0.3868, 0.8081], ["Ho", 0.9905, 0.3371, 0.9285], ["O", 0.0264, 0.0027, 0.6564], ["O", 0.9662, 0.6053, 0.764], ["O", 0.1556, 0.8093, 0.9599], ["Ho", 0.823, 0.91, 0.6758], ["Ho", 0.0371, 0.1261, 0.7451], ["O", 0.3228, 0.1356, 0.9566], ["O", 0.1658, 0.8347, 0.6565], ["O", 0.5008, 0.9898, 0.9607], ["O", 0.1011, 0.8499, 0.7174], ["Ho", 0.6315, 0.4912, 0.9321], ["O", 0.1439, 0.5422, 0.9082], ["O", 0.8357, 0.1151, 0.6549], ["O", 0.0053, 0.9416, 0.77], ["O", 0.8101, 0.359, 0.9085], ["O", 0.0048, 0.0062, 0.9592], ["O", 0.4239, 0.3741, 0.9061], ["O", 0.8959, 0.2035, 0.7624], ["O", 0.6493, 0.246, 0.7568], ["Ho", 0.4778, 0.8222, 0.8008], ["O", 0.415, 0.6901, 0.8954], ["O", 0.0565, 0.4411, 0.7192], ["O", 0.0475, 0.9607, 0.9001], ["O", 0.965, 0.0821, 0.822], ["Ho", 0.019, 0.6377, 0.9324], ["O", 0.6229, 0.8165, 0.6557], ["Ho", 0.9634, 0.3021, 0.6782], ["Ho", 0.1872, 0.057, 0.8043], ["Ho", 0.9052, 0.7359, 0.7407], ["O", 0.3978, 0.0687, 0.7167], ["O", 0.9967, 0.484, 0.9618], ["Ho", 0.85, 0.8318, 0.9324], ["O", 0.825, 0.1763, 0.9574], ["O", 0.8273, 0.6997, 0.6547], ["O", 0.0535, 0.844, 0.8262], ["O", 0.3617, 0.1914, 0.658], ["O", 0.5047, 0.374, 0.7905], ["O", 0.827, 0.2041, 0.8573], ["O", 0.509, 0.0269, 0.9057], ["Hf", 0.698, 0.5415, 0.6805], ["Ho", 0.891, 0.2318, 0.8098], ["O", 0.7325, 0.6827, 0.7758], ["Ho", 0.5762, 0.6835, 0.7422], ["Ho", 0.4476, 0.8051, 0.6796], ["O", 0.375, 0.6883, 0.9573], ["O", 0.881, 0.6492, 0.8974]]}, "definitions": "The barrier for holes is the channel's valence edge less the insulator's, and that for electrons is the insulator's conduction edge less the channel's. By our own rule, the glass's valence edge passes over one filled level for every 20 anions, which in oxides usually puts it 0.2 to 0.7 eV under the highest, and with nitrogen can put it further. Its conduction edge passes over up to as many empty levels that are spread over fewer than ten atoms.", "run_times": ["r²SCAN and HSE06 on the channel's crystal in our DFT code (4 atoms): 11 s on 16 vCPUs (Intel Xeon).", "melt, quench and vibrations of the glass with PET-MAD, 6 runs (97 atoms): 1,953 to 2,037 s each on 4 vCPUs (AMD EPYC).", "r²SCAN relaxation of the glass in our DFT code, 6 runs (97 atoms): 180 to 1,011 s each on 16 vCPUs (Intel Xeon).", "levels of the glass in our DFT code, once with HSE06 and twice with dielectric-dependent PBE0, 6 runs (97 atoms): 402 to 570 s each on 16 vCPUs (Intel Xeon).", "melt and quench of the insulator on the channel with PET-MAD, 10 runs (279 atoms): 588 to 1,548 s each on 16 vCPUs (AMD EPYC, Intel Xeon).", "r²SCAN relaxation of the stack in our DFT code, 10 runs (369 atoms): 468 to 1,016 s each on 16 vCPUs (Intel Xeon)."]}